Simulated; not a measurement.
{"material": "amorphous Lu₂O₃ on Si", "family": "amorphous insulators on silicon, germanium and other cubic channels", "design": {"channel": "Si", "host": "Lu", "guest": null, "share": 0.5, "nitrogen": 0}, "what": "one periodic stack of partly crystallised Lu₂O₃ and Si(001), with two interfaces", "formula": "Lu44O82Si88", "method": "A stack is periodic, with two abrupt interfaces on Si(001), and has no native oxide, interlayer, hydrogen or fixed charge. The insulator has just enough extra anions to take the electrons of the faces' cut bonds. The insulator was melted and quenched between the faces by the learned potential PET-MAD, with every mass set to 25 u, under restraints that keep the channel whole, its back bonds free of anions, the anions apart and the film unpolarised. Then r²SCAN relaxed it for up to about eight steps at one k-point, with the channel's inner planes held, and lined up the two sides by the potentials at their atoms. The insulator's edges are medians over 6 cells of the glass alone, which PET-MAD quenched and r²SCAN relaxed. They are from PBE0 with 1/ε∞ of exact exchange, in one snapshot of PET-MAD's zero-point and 300 K vibrations. The channel's edges are HSE06's at r²SCAN's lattice, with the valence edge raised as spin–orbit coupling raises r²SCAN's. The code is our DFT code, but for the channel's lattice and spin–orbit shift and the glass's ε∞, which are VASP's.", "check_against_measurements": {"summary": "This method failed its check, against internal photoemission from one group on 12 channels and photoemission from seven groups on silicon. Between channels, a change in the insulator's conduction edge over the channel's valence edge was 0.68 eV off (root mean square), where 0.5 was allowed and predicting no change gives 0.70. A change of insulator was 0.69 eV off for electrons, against 0.64, and 0.87 for holes, against 0.92. Without silica, both were about twice as far off as predicting no change. Against internal photoemission, the conduction edges of insulators other than silica lay 0.5 eV too low on silicon, on average, and 0.5 eV too high on germanium. Barriers for holes were 0.7 eV too high on average, and Al₂O₃'s and HfO₂'s on silicon 0.9 to 2.3 eV too high. Nine of the alloy channels weren't compared, SiGe among them. The channel's gap, which the barrier for electrons subtracts, is unchecked, as are the density, the permittivity and the bonds.", "properties": {}}, "caveats": ["The potential feels no long-range field, and it sets where the ions near the interface end up, and so the interface's dipole. Melting eight pairs again in r²SCAN moved their mean barriers by up to 0.7 eV, and the standard errors leave that out.", "A stack has a gap if r²SCAN gives it over 0.3 eV at its one k-point. The others are averaged in, and the mean is unsound if they are the majority.", "By our own rule, a cell is partly crystallised if its cations' strongest Bragg peak is over half a perfect crystal's. Glassy ones have 0.15 to 0.4 of it, and some lie between.", "The hybrid's gaps of these glasses can miss those of real films by about 2 eV either way. Silica's is 9.9 eV against a measured 8.9 (Afanas'ev and Stesmans, 2000)."], "against_photoemission": "In this design's mean, the insulator's conduction edge over the channel's valence edge is 0.21 eV below one group's measured value, and the barrier for holes is 0.30 eV above what follows from that group's gap of the insulator.", "this_stack": {"electron_barrier_ev": 0.75, "hole_barrier_ev": 3.628, "r2scan_gap_at_one_k_point_ev": 0.028}, "mean_of_all_stacks": {"electron_barrier_ev": 1.777, "hole_barrier_ev": 2.6, "percent_with_a_gap": 90.0}, "partly_crystallised": true, "strongest_bragg_peak_of_the_cations": 0.637, "mean_atom_of_the_channel_faces": {"bonds_to_insulator_anions": 2.062, "bonds_to_insulator_cations": 0.0, "bonds_along_the_face": 0.0, "share_with_under_four_bonds": 0.0}, "largest_force_left_ev_angstrom": 0.055, "quench_ps": 14.1, "structure_from_learned_potential": {"lattice_angstrom": [[10.88, 0.0, 0.0], [0.0, 10.88, 0.0], [0.0, 0.0, 30.018]], "sites_fractional": [["Si", 0.9744, 0.9751, 0.4526], ["Si", 0.2744, 0.2449, 0.4517], ["Si", 0.9877, 0.4802, 0.4522], ["Si", 0.2672, 0.7788, 0.4486], ["Si", 0.4891, 0.9769, 0.4473], ["Si", 0.7697, 0.2803, 0.4569], ["Si", 0.4607, 0.4743, 0.4588], ["Si", 0.764, 0.7642, 0.4488], ["Si", 0.1291, 0.3651, 0.4096], ["Si", 0.3849, 0.1219, 0.4036], ["Si", 0.1197, 0.8783, 0.4058], ["Si", 0.3681, 0.6195, 0.4093], ["Si", 0.6211, 0.3822, 0.4127], ["Si", 0.8698, 0.1282, 0.4111], ["Si", 0.6252, 0.8675, 0.4032], ["Si", 0.8808, 0.6241, 0.4072], ["Si", 0.9989, 0.2466, 0.3638], ["Si", 0.2489, 0.0023, 0.3614], ["Si", 0.0013, 0.7483, 0.3613], ["Si", 0.2454, 0.4969, 0.363], ["Si", 0.5072, 0.2552, 0.3626], ["Si", 0.7497, 0.0026, 0.3626], ["Si", 0.4957, 0.7419, 0.3619], ["Si", 0.7471, 0.5016, 0.3639], ["Si", 0.125, 0.125, 0.3171], ["Si", 0.375, 0.375, 0.3171], ["Si", 0.125, 0.625, 0.3171], ["Si", 0.375, 0.875, 0.3171], ["Si", 0.625, 0.125, 0.3171], ["Si", 0.875, 0.375, 0.3171], ["Si", 0.625, 0.625, 0.3171], ["Si", 0.875, 0.875, 0.3171], ["Si", 0.0, 0.0, 0.2718], ["Si", 0.25, 0.25, 0.2718], ["Si", 0.0, 0.5, 0.2718], ["Si", 0.25, 0.75, 0.2718], ["Si", 0.5, 0.0, 0.2718], ["Si", 0.75, 0.25, 0.2718], ["Si", 0.5, 0.5, 0.2718], ["Si", 0.75, 0.75, 0.2718], ["Si", 0.125, 0.375, 0.2265], ["Si", 0.375, 0.125, 0.2265], ["Si", 0.125, 0.875, 0.2265], ["Si", 0.375, 0.625, 0.2265], ["Si", 0.625, 0.375, 0.2265], ["Si", 0.875, 0.125, 0.2265], ["Si", 0.625, 0.875, 0.2265], ["Si", 0.875, 0.625, 0.2265], ["Si", 0.0, 0.25, 0.1812], ["Si", 0.25, 0.0, 0.1812], ["Si", 0.0, 0.75, 0.1812], ["Si", 0.25, 0.5, 0.1812], ["Si", 0.5, 0.25, 0.1812], ["Si", 0.75, 0.0, 0.1812], ["Si", 0.5, 0.75, 0.1812], ["Si", 0.75, 0.5, 0.1812], ["Si", 0.125, 0.125, 0.1359], ["Si", 0.375, 0.375, 0.1359], ["Si", 0.125, 0.625, 0.1359], ["Si", 0.375, 0.875, 0.1359], ["Si", 0.625, 0.125, 0.1359], ["Si", 0.875, 0.375, 0.1359], ["Si", 0.625, 0.625, 0.1359], ["Si", 0.875, 0.875, 0.1359], ["Si", 0.9994, 0.0024, 0.0921], ["Si", 0.2527, 0.2486, 0.0892], ["Si", 0.9999, 0.4974, 0.0889], ["Si", 0.2491, 0.7527, 0.0878], ["Si", 0.4976, 0.0027, 0.0886], ["Si", 0.7448, 0.2562, 0.0897], ["Si", 0.4942, 0.5054, 0.0906], ["Si", 0.7577, 0.7466, 0.0891], ["Si", 0.1283, 0.375, 0.0435], ["Si", 0.3797, 0.1321, 0.0397], ["Si", 0.1296, 0.8927, 0.044], ["Si", 0.3765, 0.6305, 0.0412], ["Si", 0.6167, 0.3839, 0.0444], ["Si", 0.8742, 0.127, 0.0477], ["Si", 0.6285, 0.8749, 0.0469], ["Si", 0.8718, 0.6078, 0.0392], ["Si", 0.0151, 0.2288, 0.0025], ["Si", 0.2328, 0.0332, 0.9949], ["Si", 0.997, 0.8084, 0.9928], ["Si", 0.2673, 0.4861, 0.9975], ["Si", 0.4843, 0.2811, 0.9955], ["Si", 0.7651, 0.9895, 0.0029], ["Si", 0.5295, 0.7377, 0.9991], ["Si", 0.7162, 0.5179, 0.9946], ["O", 0.5096, 0.0588, 0.8528], ["Lu", 0.3057, 0.2868, 0.5523], ["O", 0.857, 0.6888, 0.894], ["O", 0.6586, 0.881, 0.7531], ["O", 0.7417, 0.0434, 0.9519], ["Lu", 0.3809, 0.4544, 0.9029], ["O", 0.9979, 0.5888, 0.7916], ["Lu", 0.0375, 0.6184, 0.9149], ["O", 0.6387, 0.376, 0.6416], ["O", 0.7801, 0.1054, 0.7924], ["Lu", 0.082, 0.6772, 0.547], ["O", 0.2841, 0.937, 0.8542], ["O", 0.1295, 0.1424, 0.9793], ["O", 0.4046, 0.9546, 0.767], ["Lu", 0.8237, 0.9869, 0.7359], ["Lu", 0.7368, 0.6579, 0.5579], ["Lu", 0.2227, 0.9472, 0.7402], ["O", 0.3771, 0.3863, 0.9775], ["O", 0.8994, 0.2853, 0.6158], ["Lu", 0.8209, 0.8886, 0.9107], ["O", 0.2813, 0.46, 0.7591], ["O", 0.9456, 0.0181, 0.6008], ["Lu", 0.2118, 0.9705, 0.5375], ["Lu", 0.0217, 0.6767, 0.7261], ["O", 0.7694, 0.4645, 0.5649], ["O", 0.3645, 0.3571, 0.4739], ["Lu", 0.7515, 0.2566, 0.9388], ["Lu", 0.7979, 0.1079, 0.6434], ["Lu", 0.4752, 0.4653, 0.7995], ["O", 0.5441, 0.4859, 0.8667], ["Lu", 0.8419, 0.9637, 0.5428], ["O", 0.5543, 0.2444, 0.9499], ["Lu", 0.3069, 0.2719, 0.736], ["O", 0.3017, 0.2919, 0.8816], ["Lu", 0.0054, 0.2924, 0.7162], ["O", 0.7877, 0.6771, 0.6305], ["O", 0.7915, 0.9124, 0.665], ["O", 0.4826, 0.5396, 0.506], ["O", 0.8224, 0.6071, 0.7196], ["O", 0.7048, 0.6938, 0.4897], ["O", 0.1264, 0.3291, 0.5779], ["O", 0.9569, 0.1152, 0.6908], ["O", 0.4346, 0.2642, 0.7957], ["O", 0.2091, 0.1311, 0.7701], ["O", 0.0246, 0.0016, 0.503], ["O", 0.22, 0.7497, 0.76], ["Lu", 0.9443, 0.8275, 0.6272], ["Lu", 0.317, 0.1356, 0.8333], ["Lu", 0.1317, 0.4644, 0.8147], ["O", 0.9498, 0.8436, 0.7604], ["Lu", 0.9157, 0.7565, 0.824], ["O", 0.7195, 0.2483, 0.5052], ["Lu", 0.5507, 0.891, 0.8138], ["O", 0.9395, 0.9537, 0.8609], ["Lu", 0.6608, 0.2943, 0.5713], ["O", 0.7586, 0.4505, 0.9494], ["O", 0.3571, 0.3799, 0.6155], ["O", 0.8226, 0.3608, 0.7108], ["O", 0.3773, 0.8782, 0.566], ["O", 0.7193, 0.106, 0.5775], ["O", 0.3056, 0.9693, 0.677], ["O", 0.7009, 0.8472, 0.8593], ["Lu", 0.8468, 0.4908, 0.652], ["Lu", 0.2955, 0.7375, 0.8303], ["O", 0.9527, 0.2699, 0.955], ["O", 0.5513, 0.0248, 0.4917], ["Lu", 0.6463, 0.6842, 0.7411], ["O", 0.4804, 0.6731, 0.7851], ["O", 0.2679, 0.9818, 0.945], ["O", 0.8885, 0.3734, 0.4692], ["O", 0.9072, 0.7756, 0.5561], ["Lu", 0.629, 0.3077, 0.711], ["O", 0.4905, 0.8194, 0.9573], ["Lu", 0.1755, 0.4749, 0.6315], ["O", 0.2203, 0.7514, 0.4994], ["Lu", 0.6582, 0.6506, 0.8728], ["O", 0.4525, 0.1977, 0.6993], ["O", 0.6788, 0.861, 0.5671], ["O", 0.0044, 0.5453, 0.5967], ["Lu", 0.8325, 0.47, 0.7748], ["O", 0.3733, 0.8831, 0.4616], ["O", 0.2527, 0.6208, 0.5793], ["Lu", 0.2614, 0.8015, 0.6338], ["O", 0.7412, 0.6314, 0.808], ["O", 0.4771, 0.1979, 0.5728], ["O", 0.1785, 0.2655, 0.6759], ["O", 0.4678, 0.7764, 0.8659], ["O", 0.0922, 0.7904, 0.6729], ["O", 0.6236, 0.6315, 0.9766], ["Lu", 0.1211, 0.9414, 0.891], ["O", 0.8554, 0.8816, 0.4664], ["Lu", 0.1258, 0.286, 0.9139], ["Lu", 0.6346, 0.809, 0.6355], ["O", 0.5199, 0.501, 0.7164], ["O", 0.1086, 0.1382, 0.8695], ["O", 0.3055, 0.6104, 0.6624], ["O", 0.1065, 0.7386, 0.861], ["O", 0.5419, 0.6514, 0.5948], ["O", 0.0565, 0.4423, 0.8801], ["O", 0.9901, 0.3235, 0.7879], ["O", 0.5286, 0.9937, 0.6357], ["Lu", 0.403, 0.6875, 0.5441], ["O", 0.782, 0.2305, 0.8707], ["O", 0.6573, 0.3698, 0.7831], ["O", 0.2406, 0.1666, 0.4964], ["O", 0.8597, 0.8726, 0.9877], ["O", 0.0415, 0.8204, 0.9412], ["O", 0.3006, 0.5434, 0.8452], ["Lu", 0.3583, 0.6349, 0.7285], ["O", 0.0329, 0.5288, 0.501], ["O", 0.5159, 0.7614, 0.6912], ["O", 0.6829, 0.1152, 0.7036], ["O", 0.1293, 0.8471, 0.5845], ["O", 0.2373, 0.1112, 0.5874], ["O", 0.971, 0.6598, 0.9972], ["Lu", 0.0703, 0.1711, 0.6225], ["Lu", 0.5196, 0.9842, 0.7087], ["Lu", 0.3838, 0.1394, 0.6368], ["O", 0.2134, 0.5249, 0.9477], ["Lu", 0.434, 0.9344, 0.9076], ["O", 0.0348, 0.4885, 0.6872], ["Lu", 0.6342, 0.2046, 0.8242], ["Lu", 0.4838, 0.5093, 0.6418], ["Lu", 0.9508, 0.398, 0.5542], ["Lu", 0.5439, 0.0065, 0.5615], ["Lu", 0.9303, 0.1553, 0.8338]]}, "structure_after_r2scan": {"lattice_angstrom": [[10.88, 0.0, 0.0], [0.0, 10.88, 0.0], [0.0, 0.0, 30.018]], "sites_fractional": [["Si", 0.9736, 0.972, 0.4538], ["Si", 0.2744, 0.2417, 0.4527], ["Si", 0.9885, 0.4768, 0.4522], ["Si", 0.2682, 0.7769, 0.4499], ["Si", 0.4886, 0.9749, 0.4488], ["Si", 0.7714, 0.2764, 0.4581], ["Si", 0.461, 0.4701, 0.461], ["Si", 0.7637, 0.7608, 0.4493], ["Si", 0.1298, 0.3626, 0.4102], ["Si", 0.3855, 0.1202, 0.4046], ["Si", 0.1204, 0.8763, 0.4068], ["Si", 0.3696, 0.6168, 0.4109], ["Si", 0.6213, 0.3793, 0.4143], ["Si", 0.8705, 0.1256, 0.4118], ["Si", 0.6244, 0.8656, 0.4043], ["Si", 0.8813, 0.622, 0.4077], ["Si", 0.9981, 0.2457, 0.3637], ["Si", 0.2488, 0.0015, 0.3617], ["Si", 0.0007, 0.7475, 0.3613], ["Si", 0.2458, 0.4962, 0.3633], ["Si", 0.5066, 0.2544, 0.3627], ["Si", 0.7489, 0.0009, 0.3629], ["Si", 0.495, 0.7411, 0.3622], ["Si", 0.7463, 0.4999, 0.3641], ["Si", 0.125, 0.125, 0.3171], ["Si", 0.375, 0.375, 0.3171], ["Si", 0.125, 0.625, 0.3171], ["Si", 0.375, 0.875, 0.3171], ["Si", 0.625, 0.125, 0.3171], ["Si", 0.875, 0.375, 0.3171], ["Si", 0.625, 0.625, 0.3171], ["Si", 0.875, 0.875, 0.3171], ["Si", 0.0, 0.0, 0.2718], ["Si", 0.25, 0.25, 0.2718], ["Si", 0.0, 0.5, 0.2718], ["Si", 0.25, 0.75, 0.2718], ["Si", 0.5, 0.0, 0.2718], ["Si", 0.75, 0.25, 0.2718], ["Si", 0.5, 0.5, 0.2718], ["Si", 0.75, 0.75, 0.2718], ["Si", 0.125, 0.375, 0.2265], ["Si", 0.375, 0.125, 0.2265], ["Si", 0.125, 0.875, 0.2265], ["Si", 0.375, 0.625, 0.2265], ["Si", 0.625, 0.375, 0.2265], ["Si", 0.875, 0.125, 0.2265], ["Si", 0.625, 0.875, 0.2265], ["Si", 0.875, 0.625, 0.2265], ["Si", 0.0, 0.25, 0.1812], ["Si", 0.25, 0.0, 0.1812], ["Si", 0.0, 0.75, 0.1812], ["Si", 0.25, 0.5, 0.1812], ["Si", 0.5, 0.25, 0.1812], ["Si", 0.75, 0.0, 0.1812], ["Si", 0.5, 0.75, 0.1812], ["Si", 0.75, 0.5, 0.1812], ["Si", 0.125, 0.125, 0.1359], ["Si", 0.375, 0.375, 0.1359], ["Si", 0.125, 0.625, 0.1359], ["Si", 0.375, 0.875, 0.1359], ["Si", 0.625, 0.125, 0.1359], ["Si", 0.875, 0.375, 0.1359], ["Si", 0.625, 0.625, 0.1359], ["Si", 0.875, 0.875, 0.1359], ["Si", 0.9999, 0.0016, 0.093], ["Si", 0.2523, 0.2479, 0.0893], ["Si", 0.9977, 0.4993, 0.0895], ["Si", 0.2493, 0.7521, 0.0885], ["Si", 0.4978, 0.0024, 0.0887], ["Si", 0.7436, 0.2571, 0.0898], ["Si", 0.4951, 0.5055, 0.0906], ["Si", 0.7588, 0.7456, 0.0888], ["Si", 0.1263, 0.376, 0.0455], ["Si", 0.3775, 0.1294, 0.0401], ["Si", 0.1294, 0.892, 0.046], ["Si", 0.376, 0.6301, 0.0426], ["Si", 0.6179, 0.3842, 0.0442], ["Si", 0.8727, 0.1255, 0.0502], ["Si", 0.6299, 0.8758, 0.0478], ["Si", 0.8677, 0.6042, 0.0394], ["Si", 0.0091, 0.2318, 0.0065], ["Si", 0.2256, 0.0343, 0.9961], ["Si", 0.9986, 0.8063, 0.9952], ["Si", 0.2669, 0.4836, 0.0002], ["Si", 0.4821, 0.2796, 0.9979], ["Si", 0.7678, 0.99, 0.0045], ["Si", 0.5251, 0.7415, 0.0012], ["Si", 0.7108, 0.5222, 0.9932], ["O", 0.5029, 0.0455, 0.8537], ["Lu", 0.3052, 0.2767, 0.554], ["O", 0.8629, 0.6837, 0.8984], ["O", 0.6604, 0.8671, 0.7588], ["O", 0.7431, 0.0451, 0.9537], ["Lu", 0.3734, 0.4455, 0.9039], ["O", 0.0046, 0.574, 0.7935], ["Lu", 0.0414, 0.6134, 0.919], ["O", 0.6375, 0.3688, 0.6433], ["O", 0.7747, 0.09, 0.7947], ["Lu", 0.0783, 0.6726, 0.5473], ["O", 0.2611, 0.9379, 0.8511], ["O", 0.1213, 0.1445, 0.9817], ["O", 0.406, 0.946, 0.7692], ["Lu", 0.8259, 0.9731, 0.7382], ["Lu", 0.7313, 0.6485, 0.5582], ["Lu", 0.2262, 0.9406, 0.7431], ["O", 0.3746, 0.3836, 0.9795], ["O", 0.899, 0.2765, 0.6194], ["Lu", 0.8064, 0.8794, 0.9126], ["O", 0.2804, 0.4513, 0.7618], ["O", 0.9395, 0.0083, 0.6039], ["Lu", 0.211, 0.9634, 0.5365], ["Lu", 0.0201, 0.6605, 0.7265], ["O", 0.7708, 0.4558, 0.5699], ["O", 0.3634, 0.3532, 0.4768], ["Lu", 0.7457, 0.2573, 0.9395], ["Lu", 0.794, 0.0963, 0.6459], ["Lu", 0.4757, 0.4558, 0.8015], ["O", 0.5401, 0.4714, 0.8694], ["Lu", 0.8399, 0.9551, 0.5437], ["O", 0.5511, 0.2445, 0.9517], ["Lu", 0.3062, 0.2662, 0.7353], ["O", 0.2904, 0.2837, 0.8815], ["Lu", 0.0018, 0.2804, 0.717], ["O", 0.7841, 0.6657, 0.6321], ["O", 0.7869, 0.8999, 0.6688], ["O", 0.4842, 0.5317, 0.5094], ["O", 0.8236, 0.5961, 0.7236], ["O", 0.7038, 0.6914, 0.4908], ["O", 0.1231, 0.3203, 0.5788], ["O", 0.9517, 0.1014, 0.6952], ["O", 0.4344, 0.2548, 0.7968], ["O", 0.2074, 0.1287, 0.7711], ["O", 0.0215, 0.9982, 0.5052], ["O", 0.2182, 0.7421, 0.76], ["Lu", 0.9374, 0.8153, 0.6281], ["Lu", 0.3143, 0.128, 0.8334], ["Lu", 0.131, 0.4445, 0.8175], ["O", 0.9498, 0.8298, 0.7632], ["Lu", 0.9201, 0.7384, 0.826], ["O", 0.727, 0.2443, 0.5078], ["Lu", 0.5415, 0.8627, 0.8181], ["O", 0.9241, 0.9409, 0.8623], ["Lu", 0.6575, 0.2839, 0.5725], ["O", 0.7432, 0.4623, 0.9442], ["O", 0.3533, 0.3807, 0.615], ["O", 0.8197, 0.3505, 0.7121], ["O", 0.3765, 0.8724, 0.5685], ["O", 0.7157, 0.0983, 0.5801], ["O", 0.3004, 0.9537, 0.6787], ["O", 0.6678, 0.816, 0.8726], ["Lu", 0.8436, 0.4758, 0.6496], ["Lu", 0.2754, 0.7281, 0.8315], ["O", 0.9428, 0.2766, 0.9596], ["O", 0.552, 0.0213, 0.4938], ["Lu", 0.65, 0.6745, 0.7438], ["O", 0.4847, 0.664, 0.7877], ["O", 0.257, 0.9875, 0.945], ["O", 0.8894, 0.3711, 0.4713], ["O", 0.9022, 0.7659, 0.5575], ["Lu", 0.6264, 0.2997, 0.7119], ["O", 0.4762, 0.8278, 0.9621], ["Lu", 0.1722, 0.4708, 0.6313], ["O", 0.2199, 0.7477, 0.5011], ["Lu", 0.6781, 0.6135, 0.883], ["O", 0.4504, 0.1855, 0.7001], ["O", 0.6773, 0.853, 0.5694], ["O", 0.0034, 0.5371, 0.5968], ["Lu", 0.8327, 0.4563, 0.7764], ["O", 0.3715, 0.8832, 0.4655], ["O", 0.2481, 0.6209, 0.5818], ["Lu", 0.2541, 0.7902, 0.6337], ["O", 0.7496, 0.6137, 0.8146], ["O", 0.4744, 0.1867, 0.5766], ["O", 0.1763, 0.2502, 0.6772], ["O", 0.4296, 0.7728, 0.8691], ["O", 0.0841, 0.7674, 0.6715], ["O", 0.6185, 0.6378, 0.9757], ["Lu", 0.1088, 0.9377, 0.8923], ["O", 0.8544, 0.8783, 0.4684], ["Lu", 0.117, 0.2792, 0.9172], ["Lu", 0.6307, 0.7966, 0.6369], ["O", 0.5154, 0.4858, 0.7188], ["O", 0.087, 0.134, 0.8742], ["O", 0.3058, 0.6022, 0.6648], ["O", 0.0989, 0.7315, 0.8639], ["O", 0.5378, 0.6443, 0.5961], ["O", 0.0517, 0.4366, 0.8831], ["O", 0.9845, 0.3096, 0.7898], ["O", 0.5288, 0.9804, 0.6389], ["Lu", 0.3982, 0.6821, 0.5444], ["O", 0.7725, 0.2269, 0.8716], ["O", 0.6564, 0.3599, 0.785], ["O", 0.2401, 0.1608, 0.4974], ["O", 0.8628, 0.8732, 0.988], ["O", 0.0541, 0.8127, 0.9452], ["O", 0.2933, 0.534, 0.8471], ["Lu", 0.3593, 0.6261, 0.7304], ["O", 0.0335, 0.5237, 0.5018], ["O", 0.5207, 0.7495, 0.6949], ["O", 0.6808, 0.1045, 0.7075], ["O", 0.1242, 0.8442, 0.5849], ["O", 0.2341, 0.102, 0.5885], ["O", 0.9688, 0.6574, 0.9989], ["Lu", 0.0676, 0.1623, 0.6225], ["Lu", 0.5253, 0.9715, 0.7121], ["Lu", 0.3795, 0.1164, 0.639], ["O", 0.2142, 0.5236, 0.9502], ["Lu", 0.4217, 0.929, 0.9087], ["O", 0.0342, 0.476, 0.6882], ["Lu", 0.6273, 0.19, 0.824], ["Lu", 0.4817, 0.5016, 0.6428], ["Lu", 0.9498, 0.3903, 0.5526], ["Lu", 0.542, 0.9964, 0.5626], ["Lu", 0.9204, 0.1498, 0.8351]]}, "definitions": "The barrier for holes is the channel's valence edge less the insulator's, and that for electrons is the insulator's conduction edge less the channel's. By our own rule, the glass's valence edge passes over one filled level for every 20 anions, which in oxides usually puts it 0.2 to 0.7 eV under the highest, and with nitrogen can put it further. Its conduction edge passes over up to as many empty levels that are spread over fewer than ten atoms.", "run_times": ["r²SCAN and HSE06 on the channel's crystal in our DFT code (8 atoms): 26 s on 16 vCPUs (Intel Xeon).", "melt, quench and vibrations of the glass with PET-MAD, 6 runs (100 atoms): 776 to 1,995 s each on 4 vCPUs (AMD EPYC, Intel Xeon).", "r²SCAN relaxation of the glass in our DFT code, 6 runs (100 atoms): 135 to 831 s each on 16 vCPUs (AMD EPYC).", "levels of the glass in our DFT code, once with HSE06 and twice with dielectric-dependent PBE0, 6 runs (100 atoms): 531 to 915 s each on 16 vCPUs (AMD EPYC, Intel Xeon).", "melt and quench of the insulator on the channel with PET-MAD, 10 runs (214 atoms): 497 to 2,232 s each on 16 vCPUs (AMD EPYC, Intel Xeon).", "r²SCAN relaxation of the stack in our DFT code, 10 runs (214 atoms): 142 to 406 s each on 16 vCPUs (Intel Xeon)."]}